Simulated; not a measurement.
{"formula": "Sr2PdZrO6", "space_group": "P2_1/c", "property": "band gap under pressure", "method": {"name": "r²SCAN, from cells of slightly less and more volume with the shape and atoms relaxed, at 0 K", "program": "dft", "known_error": "In our tests of r²SCAN on nine mostly stiff crystals without moments, the gap's dE/d ln V was on average 1.0 eV from the measured one and its dE/dP 7 meV per GPa, though a soft crystal's error per GPa can be many times that."}, "notes": ["The remaining notes are on the crystal's structure and ground state.", "In our tests on compounds of Rh, Ir, Pd, Pt or Au with oxygen or a halogen, the gap in r²SCAN was typically 30 to 50% narrower than HSE06's, which may itself be too wide."], "structure": {"cell": {"a": 5.691, "b": 5.667, "c": 9.826, "beta": 125.28}, "sites": [["Sr", "4e", 0.2454, 0.0191, 0.7489], ["Pd", "2a", 0, 0, 0], ["Zr", "2d", 0.5, 0, 0.5], ["O", "4e", 0.1907, 0.2287, 0.4712], ["O", "4e", 0.2407, 0.7202, 0.4704], ["O", "4e", 0.3012, 0.0067, 0.2453]], "relaxed_in": "r²SCAN", "starting_structure": "a calculated one from the Alexandria database"}, "values": {"gap_slope_with_pressure_meV_per_GPa": 22.7, "gap_slope_with_log_volume_eV": -3.85, "least_direct_gap_slope_with_log_volume_eV": -3.81, "hydrostatic_bulk_modulus_GPa": 170}, "ground_state": {"method": "r²SCAN", "program": "dft", "energy_above_hull_meV_per_atom": 0, "band_gap_eV": 1.62, "magnetic_order": "none"}, "notes_on_the_results": {"notes": ["With 2% less and more volume (steps of 0.02 in ln V), and the shape and atoms relaxed, the pressure changes by +3.55 and −3.24 GPa, which is a bulk modulus of 170 GPa. Each 1% of volume changes a by 0.29%, b by 0.36% and c by 0.33%, and the angles too.", "The r²SCAN gap changes by +78 meV when squeezed and by −77 meV when stretched, so dE/d ln V is −3.85 eV and dE/dP is 22.7 meV per GPa.", "The least direct gap changes by +77 meV when squeezed and by −76 meV when stretched, so its dE/d ln V is −3.81 eV and its dE/dP is 22.5 meV per GPa."]}, "run_times": {"this_property": ["r²SCAN relaxation in a fixed cell, 7 runs (20 atoms, 150 k-points): from 16 s (2 steps) to 33 s (4 steps) on 16 vCPUs (AMD EPYC), summing to 2.5 min.", "r²SCAN single point with band energies, 3 runs (20 atoms, 36 k-points, bands at 59 k-points): 6 to 11 s each on 16 vCPUs (AMD EPYC), summing to 27 s.", "Together these used 48 vCPU-minutes."]}}